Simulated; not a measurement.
{"formula": "Ba3Tb2P4S16", "space_group": "Pbcn", "property": "the gap in a hybrid made for molecules, with unscreened exchange at long range", "method": {"name": "a long-range corrected hybrid, starting from the crystal as relaxed in r²SCAN", "program": "dft", "settings": {"hybrid": "CAM-B3LYP"}, "run_in": "CAM-B3LYP", "as_run": ["The DFT code calculated the crystal as relaxed in r²SCAN, with no atom moved, in CAM-B3LYP, which has 19% exact exchange at short range and 65% at long range, with parameters fitted to molecules."], "in_general": "CAM-B3LYP (Yanai et al., 2004) and LC-ωPBE (Vydrov and Scuseria, 2006) lack a crystal's screening. Spin–orbit coupling and zero-point motion are left out. Allowing for those, in our tests CAM-B3LYP's gaps were 1 to 3 eV too wide in semiconductors and main-group oxides, and LC-ωPBE's 4 to 5, reaching 5 and 7 with partly filled d shells. CAM-B3LYP was within about 1 eV in alkali halides and alkaline-earth fluorides. The DFT code gives the levels and the moments. Our own scripts find the band edges, taking levels between the k-mesh's points from a like hybrid of shorter range.", "caveats": ["The 4f electrons of Tb are held in the core, so these bands lack their levels, some of which may really lie inside a gap.", "Our PAW files hold the 4f electrons of Tb in the core, as those of a trivalent ion, so its 4f moments and levels are left out unless a method treats that shell by name."]}, "notes": ["The DFT code calculated the crystal as relaxed in r²SCAN, with no atom moved, in CAM-B3LYP, which has 19% exact exchange at short range and 65% at long range, with parameters fitted to molecules.", "The 4f electrons of Tb are held in the core, so these bands lack their levels, some of which may really lie inside a gap."], "structure": {"cell": {"a": 19.291, "b": 10.359, "c": 12.725}, "sites": [["Ba", "4c", 0, 0.1171, 0.25], ["Ba", "8d", 0.2272, 0.2107, 0.6082], ["Tb", "8d", 0.0735, 0.372, 0.8875], ["P", "8d", 0.1028, 0.4956, 0.1399], ["P", "8d", 0.131, 0.0625, 0.9515], ["S", "8d", 0.017, 0.388, 0.0996], ["S", "8d", 0.0322, 0.1192, 0.9147], ["S", "8d", 0.0688, 0.3204, 0.6691], ["S", "8d", 0.1467, 0.0695, 0.1119], ["S", "8d", 0.1498, 0.1151, 0.3943], ["S", "8d", 0.152, 0.4342, 0.2691], ["S", "8d", 0.1677, 0.4945, 0.5147], ["S", "8d", 0.1918, 0.2076, 0.8865]], "relaxed_in": "r²SCAN", "starting_structure": "a measured one from the Crystallography Open Database"}, "values": {"band_gap_by_CAM-B3LYP_in_eV": 6.31}, "notes_on_the_results": {"notes": ["Band gap (CAM-B3LYP): 6.31 eV, indirect, from Γ to a point near k = (0.06, 0.19, 0.21). At their nearest, the two edges' k-points lie 0.16 Å⁻¹ apart. The least direct gap is 6.32 eV, at a point near k = (0, 0, 0.17). r²SCAN's own gap is 2.73 eV, and its least direct gap is 2.74 eV. Here k is in the reciprocal axes of the conventional cell."]}, "run_times": {"this_calculation": ["CAM-B3LYP single point (100 atoms, 2 k-points): 28 min on 32 vCPUs (Intel Xeon).", "The DFT code, double-range-separated hybrid single point with band energies (100 atoms, 2 k-points, bands at 2 k-points): 2.0 h on 32 vCPUs (Intel Xeon).", "Together these used 79 vCPU-hours."]}}